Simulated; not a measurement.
{"formula": "Ge2SeS", "space_group": "Pmc2_1", "property": "spontaneous polarisation and its reversal", "method": {"name": "r²SCAN+rVV10, with a search for a non-polar structure from which the Berry phase could be followed, at 0 K", "program": "The DFT code, with our own scripts for that search", "known_error": "The error of these figures isn't known, since our tests against measurement counted no such run."}, "notes": ["Of six far references that were found, DFT was given only the two that a learned potential, PET-OMat, chose after relaxing each itself. No value here is the potential's.", "The search can miss a real ferroelectric, as in our tests it did NaNO₂, which reverses by turning its groups.", "The remaining notes are on the crystal's structure and ground state.", "The gap in r²SCAN+rVV10 is typically 20 to 30% too narrow, by our tests."], "caution": "Some of these results are doubtful; see the notes after them.", "structure": {"cell": {"a": 3.703, "b": 4.499, "c": 10.748}, "sites": [["Ge", "2a", 0, 0.1086, 0], ["Ge", "2b", 0.5, 0.3558, 0.2485], ["Se", "2a", 0, 0.2617, 0.7685], ["S", "2b", 0.5, 0.2392, 0.4682]], "relaxed_in": "r²SCAN+rVV10", "starting_structure": "a calculated one from the Materials Project"}, "values": {"spontaneous_polarisation_μC_per_cm2": null, "switching_barrier_upper_bound_meV_per_atom": null, "polar_well_depth_upper_bound_meV_per_atom": null, "ideal_switching_field_upper_bound_MV_per_cm": null}, "ground_state": {"method": "r²SCAN+rVV10", "program": "dft", "energy_above_hull_meV_per_atom": 31, "magnetic_order": "none"}, "notes_on_the_results": {"notes": ["This run failed a check, so its figures are only in these notes, as calculated, and aren't given as values. The non-polar structure that was found is so distant that, without a firm path to it, it says little of the polar well.", "No polarisation or barrier is given. The reference is a non-polar structure halfway to the reversed crystal, but it has no gap, or one under 0.15 eV, in r²SCAN+rVV10 (whose gaps are usually too narrow). Each atom is taken straight to a nearby place of its kind in the reversed copy, so routes on which a group turns far, and most on which layers slide, aren't tried.", "Relaxed with its symmetry held, the reference has space group Pmma, and came out 76.7 meV per atom above the crystal.", "With its own axes and origin, it has a = 11.027 Å, b = 3.858 Å and c = 3.955 Å, with Ge at 2a (0, 0, 0), Ge at 2f (0.25, 0.5, 0.4466), Se at 2d (0, 0.5, 0.5) and S at 2e (0.25, 0, 0.0295).", "Another reference, in space group Cmcm, lies 77.6 meV per atom above the crystal. It gives no polarisation, since it has no gap, or one under 0.15 eV, in r²SCAN+rVV10 (whose gaps are usually too narrow).", "The search found only far references, which take a large shear, or a shift of over 1.2 Å for some atom or 0.56 Å as a root mean square. A real crystal may well not switch by so long a route."]}, "run_times": {"this_property": ["The learned potential PET-OMat, screening of polarisation-switching paths (8 atoms, 6 paths): 20 s on 4 vCPUs (AMD EPYC).", "r²SCAN+rVV10 relaxation, 2 runs (8 atoms): 22 s (60 k-points, 10 steps) and 37 s (64 k-points, 12 steps) on 4 vCPUs (AMD EPYC).", "r²SCAN+rVV10 relaxation, 5 runs (8 atoms): from 8 s (112 k-points, 7 steps) to 19 s (486 k-points, 4 steps) on 16 vCPUs (AMD EPYC), summing to 72 s.", "r²SCAN+rVV10 single point with band energies, 4 runs (8 atoms): from 11 s (128 k-points, bands at 167 k-points) to 30 s (128 k-points, bands at 750 k-points) on 16 vCPUs (AMD EPYC), summing to 71 s.", "r²SCAN+rVV10 single point with band energies, 4 runs (8 atoms): from 14 s (270 k-points, bands at 16 k-points) to 15 s (270 k-points, bands at 17 k-points) on 4 vCPUs (AMD EPYC), summing to 57 s.", "Together these used 47 vCPU-minutes."]}}